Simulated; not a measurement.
{"molecule": "Ir(MeCp)2", "what": "The cross section and rate for the ionisation of bis(methylcyclopentadienyl)iridium by electrons, with its polarisability, in the gas", "formula": "C12H14Ir", "ligands": {"MeCp": "methylcyclopentadienyl"}, "about": "Each species is calculated as one molecule in vacuum, in its lowest form found. Molecules are chosen to fill series, and some have never been made.", "series": ["The ions of M(MeCp)2, in the gas", "The ions of IrX2, in the gas"], "method": {"structure": "The lowest form found of the neutral, a doublet, from starts that the learned potential OrbMol-v2 proposed. It was relaxed in ωB97X-D3(BJ), in PySCF.", "cross_section": "The binary-encounter-Bethe (BEB) model of Kim and Rudd (Phys. Rev. A 50, 3954), a formula with no fitted constant, on the binding and kinetic energies of Hartree–Fock orbitals from PySCF 2.15.1. Those are in def2-TZVP. The level with the largest share (95%) of the orbital that ωB97X-D3(BJ)'s ion lacks is moved to ωB97M-V's vertical ionisation energy, as is any that lies above that, and the others keep Hartree–Fock's energies, which are often too deep. The rates depend strongly on those levels, so they're rougher than the peak. It's the total over all the ions that a collision gives, but leaves out excitation followed by autoionisation. Orbitals of like energies are listed together. Atoms beyond Ne have that basis uncontracted, and SBKJC core potentials, after Huo and Kim (Chem. Phys. Lett. 319, 576). Ionisation from those cores is left out.", "on_G₀W₀'s_levels": "The same sum, on ωB97X-D3(BJ)'s orbitals in that basis, with their binding energies from PySCF's G₀W₀ (density-fitted, by analytic continuation), and with no level moved. Each estimates a band of the photoelectron spectrum, without spin–orbit coupling, though beyond about 20 eV a real band often breaks up into satellites. Levels that DFT puts deeper than 40 eV only keep DFT's energies, and are marked so. A level's make-up is Löwdin's, in the free atoms' orbitals. Each spin has levels of its own, which only roughly stand for the ion's multiplets.", "dipole_and_polarisability": "ωB97M-V without its VV10 term, in PySCF, with all electrons in x2c-TZVPPall and diffuse functions. The polarisability is the electronic part alone, from the dipole in small static fields."}, "checks_against_measurements": ["On 1 measured peak cross section of a transition metal's compound, BEB on Hartree–Fock's levels is off by 0.30 Å² (2.0%), but that is too few to judge. BEB on G₀W₀'s levels is off by 9.7%.", "The rates, and the cross sections away from the peak, aren't checked.", "On 23 measured first photoelectron bands of transition metals' compounds (mostly closed shells), G₀W₀ is off by a mean of 0.25 eV (2.6%) and at most 0.7 eV, which passes the limit of 5% that was set beforehand. Their deeper levels aren't checked.", "On 16 measured polarisabilities (of hydrides, halides, three metallocenes and OsO4), ωB97M-V is off by a mean of 0.31 Å³ (3.6%), which passes the limit of 6% that was set beforehand, as do its trends. It had no case like this one, so this counts as unchecked."], "vertical_ionisation_energy_eV": {"ωB97M-V": 4.4, "PBE0-D3(BJ)": 4.39, "r²SCAN-D4": 4.41, "B2GP-PLYP-D3(BJ)": 4.26}, "Hartree–Fock_orbitals_[binding_eV,kinetic_eV,electrons]": [[5.2, 49.4, 1, "moved to the ionisation energy"], [8.3, 30.4, 2], [8.6, 32.8, 1], [9.2, 50.3, 2], [9.3, 29.8, 1], [9.8, 53.9, 2], [9.9, 55.3, 1], [10.0, 36.6, 1], [10.3, 54.8, 1], [10.7, 38.2, 2], [12.6, 46.8, 1], [13.2, 29.1, 2], [13.5, 35.2, 4], [14.0, 38.5, 4], [14.7, 29.0, 2], [14.7, 34.3, 4], [15.2, 33.0, 3], [15.6, 27.9, 6], [15.8, 34.0, 1], [16.4, 24.4, 2], [18.5, 31.4, 4], [19.6, 33.2, 3], [20.1, 34.4, 4], [20.4, 34.9, 1], [24.4, 38.9, 4], [26.1, 41.1, 3], [26.5, 41.0, 1], [27.6, 37.9, 4], [31.8, 38.3, 3], [32.3, 36.9, 1], [64.5, 60.0, 3], [66.0, 60.0, 2], [67.2, 59.6, 1], [112.8, 45.6, 2], [305.7, 435.9, 24]], "BEB_cross_section_Å²": {"8 eV": 1.07, "10 eV": 2.17, "12 eV": 4.13, "15 eV": 7.33, "20 eV": 14.1, "30 eV": 24.2, "50 eV": 32.5, "70 eV": 34.1, "100 eV": 33.0, "200 eV": 26.1, "500 eV": 15.3, "1000 eV": 9.28}, "its_peak": {"eV": 72, "Å²": 34.1}, "BEB_rate_coefficient_for_Maxwellian_electrons_m³_per_s": {"kT = 2 eV": {"value": 3.6e-15, "with_the_methods'_highest_and_lowest_ionisation_energies": [3.6e-15, 3.9e-15]}, "kT = 3 eV": {"value": 1.5e-14, "with_the_methods'_highest_and_lowest_ionisation_energies": [1.5e-14, 1.5e-14]}, "kT = 5 eV": {"value": 6.3e-14, "with_the_methods'_highest_and_lowest_ionisation_energies": [6.2e-14, 6.4e-14]}, "kT = 10 eV": {"value": 2.6e-13, "with_the_methods'_highest_and_lowest_ionisation_energies": [2.6e-13, 2.7e-13]}}, "on_G₀W₀'s_levels": {"G₀W₀_levels_[binding_eV,kinetic_eV,electrons,make-up]": [[4.2, 54.2, 1, "59% C 2p, 37% Ir 5d"], [7.4, 50.0, 1, "75% Ir 5d, 22% C 2p"], [7.7, 42.8, 1, "51% C 2p, 46% Ir 5d"], [7.7, 53.0, 1, "84% Ir 5d"], [7.9, 51.6, 1, "79% Ir 5d"], [8.0, 41.8, 2, "52% C 2p, 42% Ir 5d"], [8.1, 43.7, 1, "50% Ir 5d, 44% C 2p"], [8.1, 51.5, 1, "76% Ir 5d"], [8.2, 34.2, 1, "84% C 2p"], [8.8, 32.7, 1, "90% C 2p"], [9.7, 39.0, 1, "65% C 2p, 29% Ir 5d"], [10.2, 40.7, 2, "62% C 2p, 30% Ir 5d"], [10.5, 43.9, 1, "56% C 2p, 36% Ir 5d"], [12.1, 30.7, 2, "84% C 2p"], [12.3, 35.8, 4, "72% C 2p, 25% H 1s"], [12.7, 39.1, 4, "86% C 2p"], [13.2, 36.1, 2, "74% C 2p, 22% H 1s"], [13.5, 31.6, 3, "70% C 2p, 24% H 1s"], [13.5, 34.8, 2, "69% C 2p, 22% H 1s"], [13.7, 30.8, 1, "69% C 2p, 25% H 1s"], [14.2, 30.8, 4, "64% C 2p, 27% H 1s"], [14.4, 28.5, 4, "64% C 2p, 30% H 1s"], [14.8, 24.8, 2, "78% C 2p"], [16.6, 33.1, 4, "60% C 2p, 21% H 1s"], [17.5, 32.7, 4, "50% C 2p, 24% H 1s"], [17.9, 35.7, 4, "50% C 2p, 24% C 2s"], [21.2, 39.8, 4, "46% C 2s, 29% C 2p"], [22.3, 41.9, 4, "54% C 2s, 30% C 2p"], [23.7, 38.7, 4, "57% C 2s, 23% C 2p"], [26.8, 38.5, 4, "63% C 2s, 24% C 2p"], [58.2, 60.7, 4, "99% Ir 5p", "DFT's"], [59.2, 60.0, 2, "97% Ir 5p", "DFT's"], [101.7, 46.7, 2, "96% Ir 5s", "DFT's"], [279.8, 435.5, 24, "99% C 1s", "DFT's"]], "BEB_cross_section_Å²": {"8 eV": 1.23, "10 eV": 3.41, "12 eV": 5.89, "15 eV": 10.5, "20 eV": 19.0, "30 eV": 30.6, "50 eV": 39.2, "70 eV": 40.5, "100 eV": 38.8, "200 eV": 30.3, "500 eV": 17.6, "1000 eV": 10.6}, "its_peak": {"eV": 68, "Å²": 40.5}, "BEB_rate_coefficient_for_Maxwellian_electrons_m³_per_s": {"kT = 2 eV": 4.8e-15, "kT = 3 eV": 2e-14, "kT = 5 eV": 8.4e-14, "kT = 10 eV": 3.4e-13}, "agreement": "Its first level, at 4.23 eV, is 4% below ωB97M-V's vertical ionisation energy. Its peak is 19% above that on Hartree–Fock's levels, and its rate at kT = 3 eV is 38% above theirs."}, "in_ωB97M-V": {"dipole_moment_D": 0.57, "mean_polarisability_Å³": 25.1}, "atoms_in_ωB97X-D3(BJ)_Å": "Ir 0.000 0.000 0.000; C -2.281 0.562 0.707; C -1.899 -0.805 0.897; C -2.643 -2.007 0.388; C -0.803 -0.849 1.841; C -0.396 0.497 2.094; C -1.249 1.349 1.301; H -3.055 0.918 0.029; H -1.977 -2.879 0.317; H -3.066 -1.816 -0.609; H -3.472 -2.265 1.066; H -0.396 -1.751 2.297; H 0.386 0.825 2.776; H -1.184 2.436 1.275; C 1.808 -1.141 -0.954; C 0.618 -1.132 -1.782; C -0.082 -2.349 -2.316; C 0.371 0.227 -2.173; C 1.290 1.049 -1.445; C 2.217 0.187 -0.749; H 2.260 -2.032 -0.519; H -0.069 -3.164 -1.576; H -1.131 -2.124 -2.556; H 0.409 -2.715 -3.233; H -0.400 0.566 -2.864; H 1.362 2.134 -1.507; H 3.043 0.519 -0.120", "run_times": ["ωB97X-D3(BJ) relaxations of a neutral species, with its vibrations, and its single points in four functionals and with spin–orbit coupling, and its ions at that structure, its Hartree–Fock orbitals and its dipole in small fields, in PySCF (27 atoms): 5,060 s on 16 vCPUs (AMD EPYC).", "ωB97X-D3(BJ) single points of a neutral and its cation, with the neutral's Hartree–Fock orbitals and G0W0 levels, in PySCF (27 atoms): 780 s on 16 vCPUs (AMD EPYC)."]}